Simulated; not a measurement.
{"formula": "Cu11Mg4O15", "space_group": "Pmm2", "property": "magnetic ground state among collinear orders", "method": {"name": "r²SCAN+U (U = 3 eV on Cu)", "program": "dft", "known_error": "It can choose the wrong order, or give one to a crystal that really has none, and on three antiferromagnets of divalent Cu in our tests, r²SCAN with a U made the strongest coupling 1.3 to 1.9 times the measured one. Its competing phases and elements may have used any of our builds. Put on one zero, their energies agreed within 0.13 meV per atom in nine of ten, but about one magnetic run in fifty ended in another state."}, "notes": ["The moments are spins alone, and a site's is that within a sphere whose radius is about 0.4 of its atom's shortest bond.", "A label such as Cu1 counts that element's sites, in the structure's order.", "In our tests on ten oxides and oxychlorides of divalent Cu, the gap in r²SCAN with a U missed measured ones by 0.4 eV on average, and was from 1.0 too narrow to 0.4 too wide."], "caution": "Some of these results are doubtful; see the notes after them.", "values": {"magnetic_order": "antiferromagnetic", "kind_of_order_is_decided_in_this_method": true, "net_moment_μB_per_formula_unit": 0.0, "site_moments_μB": {"Cu1": [0.69, -0.69], "Cu2": [0.69, -0.69], "Cu3": [0.63, -0.63], "Cu4": [0.64, -0.64], "Cu5": [0.63, -0.63], "Cu6": [0.63, -0.63], "Cu7": [0.63, -0.63], "Cu8": [0.64, -0.64], "Cu9": [0.65, -0.65], "Cu10": [0.65, -0.65], "Cu11": [0.63, -0.63], "Cu12": [0.63, -0.63], "O1": [0.14, -0.14], "O2": [0.14, -0.14], "O3": [0.14, -0.14], "O4": [0.14, -0.14], "O5": [0.14, -0.14], "O6": [0.14, -0.14], "O7": [0.13, -0.13], "O8": [0.14, -0.14], "O9": [0.14, -0.14], "O10": [0.14, -0.14], "O11": [0.06, -0.06], "O12": [0.04, -0.04], "O13": [0.04, -0.04], "O14": [0.04, -0.04], "O15": [0.04, -0.04], "O16": [0.06, -0.06], "O17": [0.06, -0.06], "O18": [0.06, -0.06], "O19": [0.06, -0.06], "O20": [0.06, -0.06]}, "list_of_orders": [{"order": "the ground state's order (spins opposed in half of the Cu4–Cu8 pairs at 2.81 Å, none of the Cu6–Cu6 pairs at 3.09 Å, none of the Cu8–Cu8 pairs at 3.11 Å, none of the Cu11–Cu9 pairs at 3.19 Å, all of the Cu1–Cu1 pairs at 3.97 Å, all of the Cu2–Cu2 pairs at 3.97 Å and all of the Cu3–Cu3 pairs at 3.97 Å)", "energy_meV_per_magnetic_atom": -75}, {"order": "spins opposed in half of the Cu4–Cu8 pairs at 2.81 Å, all of the Cu6–Cu6 pairs at 3.09 Å, all of the Cu8–Cu8 pairs at 3.11 Å, all of the Cu11–Cu9 pairs at 3.19 Å, all of the Cu1–Cu1 pairs at 3.97 Å, all of the Cu2–Cu2 pairs at 3.97 Å and all of the Cu3–Cu3 pairs at 3.97 Å", "energy_meV_per_magnetic_atom": -72}, {"order": "spins opposed in half of the Cu4–Cu8 pairs at 2.81 Å, none of the Cu6–Cu6 pairs at 3.09 Å, all of the Cu8–Cu8 pairs at 3.11 Å, all of the Cu11–Cu9 pairs at 3.19 Å, all of the Cu1–Cu1 pairs at 3.97 Å, all of the Cu2–Cu2 pairs at 3.97 Å and all of the Cu3–Cu3 pairs at 3.97 Å", "energy_meV_per_magnetic_atom": -72}, {"order": "parallel spins", "energy_meV_per_magnetic_atom": 0}]}, "structure": {"cell": {"a": 3.981, "b": 9.379, "c": 15.952}, "sites": [["Cu", "1a", 0, 0, 0], ["Cu", "1a", 0, 0, 0.4004], ["Cu", "2g", 0, 0.3369, 0.1624], ["Cu", "2g", 0, 0.3357, 0.7619], ["Cu", "2g", 0, 0.3366, 0.3616], ["Cu", "2g", 0, 0.3372, 0.5625], ["Cu", "2g", 0, 0.3368, 0.9613], ["Cu", "2h", 0.5, 0.1635, 0.6919], ["Cu", "2h", 0.5, 0.1647, 0.0915], ["Cu", "2h", 0.5, 0.1645, 0.492], ["Cu", "2h", 0.5, 0.1645, 0.2909], ["Cu", "2h", 0.5, 0.1647, 0.8907], ["Mg", "1a", 0, 0, 0.2007], ["Mg", "1a", 0, 0, 0.6011], ["Mg", "1a", 0, 0, 0.8008], ["Mg", "1d", 0.5, 0.5, 0.0526], ["Mg", "1d", 0.5, 0.5, 0.2531], ["Mg", "1d", 0.5, 0.5, 0.4528], ["Mg", "1d", 0.5, 0.5, 0.6534], ["Mg", "1d", 0.5, 0.5, 0.8526], ["O", "1b", 0, 0.5, 0.0349], ["O", "1b", 0, 0.5, 0.2356], ["O", "1b", 0, 0.5, 0.4351], ["O", "1b", 0, 0.5, 0.6357], ["O", "1b", 0, 0.5, 0.8347], ["O", "1c", 0.5, 0, 0.0175], ["O", "1c", 0.5, 0, 0.2183], ["O", "1c", 0.5, 0, 0.4179], ["O", "1c", 0.5, 0, 0.6184], ["O", "1c", 0.5, 0, 0.8184], ["O", "2g", 0, 0.1538, 0.7028], ["O", "2g", 0, 0.1551, 0.1043], ["O", "2g", 0, 0.1578, 0.2999], ["O", "2g", 0, 0.155, 0.5049], ["O", "2g", 0, 0.158, 0.8995], ["O", "2h", 0.5, 0.3463, 0.1504], ["O", "2h", 0.5, 0.3458, 0.3508], ["O", "2h", 0.5, 0.3463, 0.5506], ["O", "2h", 0.5, 0.3459, 0.7505], ["O", "2h", 0.5, 0.346, 0.9506]], "relaxed_in": "r²SCAN+U (U = 3 eV on Cu)", "starting_structure": "a calculated one from the Materials Project"}, "ground_state": {"method": "r²SCAN+U", "program": "dft", "energy_above_hull_meV_per_atom": 34}, "notes_on_the_results": {"notes": ["By their coarse meshes of k-points, the list's energies can be several meV off.", "Spins are opposed in half of the Cu4–Cu8 pairs at 2.80 Å and in half of the Cu12–Cu7 pairs at 2.80 Å. The pairs that O bridges at over 140° are Cu–O–Cu at 3.98 Å (164 to 171°) and 4.09 Å (159 to 160°), all opposed; and Cu–O–Cu at 4.43 Å (164 to 165°) and 4.45 Å (165°), all parallel.", "This is the lowest state found from 55 collinear starts. The list's distances and energies, per Cu, are from rougher runs with fewer k-points, on the structure relaxed from parallel spins. With the two compared states relaxed and with the full k-points, this state lies 81 meV per Cu below parallel spins. The list leaves out further states, from −71 up.", "The electrons with a U may settle in several states, and this is the lowest that a search found in this cell."]}}